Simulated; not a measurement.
{"formula": "Bi4Si3O12", "space_group": "I-43d", "property": "the electronic and static permittivities, Born charges and optical vibrations at Γ", "method": {"name": "the dielectric response, starting from the crystal as relaxed in BLYP", "program": "our DFT code", "run_in": "BLYP", "as_run": ["Our DFT code calculated the response to a field and the vibrations at Γ by perturbation theory in BLYP, for the relaxed crystal."], "by_quantity": ["birefringence: BLYP, of the electrons alone, at long wavelengths; in size", "refractive index: BLYP, of the electrons alone, at long wavelengths"], "in_general": "Perturbation theory gives the electronic permittivity and, except in most magnets, the Born charges. Where it can't take the ground state's functional, another stands in. Harmonic vibrations give the ions' part. Against measurements, r²SCAN's electronic permittivity was typically 5% off (HSE06's 2%), at worst 31% high or 66% low, and the top frequency 3%. Across 120 crystals, r²SCAN's static permittivity was typically 4% off below 20, and 21% above. Our DFT code gives the electrons' response and force constants. A repeat uses VASP. Our own scripts take slopes where runs give only forces or Berry phases, impose symmetry and sum rules, find the modes, and apply Gonze and Lee's formulas."}, "notes": ["Our DFT code calculated the response to a field and the vibrations at Γ by perturbation theory in BLYP, for the relaxed crystal."], "structure": {"cell": {"a": 10.612}, "sites": [["Bi", "16c", 0.0889, 0.0889, 0.0889], ["Si", "12a", 0.375, 0, 0.25], ["O", "48e", 0.0401, 0.1166, 0.6917]], "relaxed_in": "BLYP", "starting_structure": "a measured one from the Crystallography Open Database"}, "values": {"electronic_permittivity": 4.06, "static_permittivity": 16.0, "refractive_index": 2.014, "birefringence": 0, "lowest_optical_vibration_at_Γ_in_cm⁻¹": 49, "highest_vibration_at_Γ_without_the_longitudinal_shift_in_cm⁻¹": 929, "highest_vibration_at_Γ_with_the_longitudinal_shift_in_cm⁻¹": 930}, "notes_on_the_results": {"notes": ["Electronic permittivity ε∞, with the ions held: 4.06. Well below the gap and above the vibrations, the mean gives a refractive index of 2.014.", "Born charges in e, as means over directions: Bi +4.11 (principal values +3.31, +4.51 and +4.51), Si +3.72, O −2.30 (principal values −3.55, −2.25 and −1.10).", "Static permittivity, with the ions free and the cell held: 16.0. Of the 12.0 that the ions add to the mean, 6.29 comes from the vibration at 154 cm⁻¹ (kinetic energy 67% O, 18% Si and 16% Bi), 1.29 from that at 57 cm⁻¹ (88% Bi) and 1.09 from that at 141 cm⁻¹ (72% O, 17% Si and 11% Bi). The polar vibrations' mean frequency, weighted by what each adds and taken over inverse squares, is 126 cm⁻¹.", "Optical vibrations at Γ, without the longitudinal shift, run from 49 to 929 cm⁻¹, and number 111. The lowest one's kinetic energy is 86% Bi and 12% O, and the highest one's 61% O and 39% Si. With the field that a long polar wave brings, the highest frequency in any direction is 930 cm⁻¹."]}, "run_times": {"this_calculation": ["Our DFT code, BLYP DFPT Γ-point phonons, permittivity and Born charges with their ground state (38 atoms, 3×3×3 k-mesh): 7.0 min on 16 vCPUs (Intel Xeon)."]}}